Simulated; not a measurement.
{"formula": "Mg3Bi2", "space_group": "P-3m1", "property": "point defect", "of": {"defect": "Cu on Mg's site", "site": ["Mg", "2d", "1/3", "2/3", 0.3711]}, "method": {"name": "r²SCAN+rVV10 supercell at one k-point, searched from several starting structures in PBEsol, corrected for its size, and set against HSE06's band edges", "program": "VASP 6.6.1, with our DFT code for the band edges and the permittivity, and pydefect 0.10.1 for the correction", "known_error": "Twenty-four acceptors' levels were 0.26 eV from measured ones on average, and mostly too deep; formation energies were 0.5 eV off for Schottky and Frenkel pairs, nearly all in halides, and a like calculation of neutral oxygen vacancies was 0.8 eV off."}, "notes": ["Charges from +1 to −3 were calculated, in a supercell of 50 atoms whose images lie 10.9 Å apart. There, at one mean-value k-point, away from Γ, VASP relaxed 16 defect structures with PBEsol, and then, with r²SCAN+rVV10, the best at each charge that the defect held. A relaxation stops, often at its first step in the second functional, once it is predicted to gain under 4 meV more in the first or 8 meV in the second, and that gain is counted. One that runs out of steps may have up to 50 meV left. The size correction (after Kumagai and Oba) uses a static permittivity of 27 to 31 by axis, from our DFT code's perturbation theory with r²SCAN. That functional gives this crystal a direct gap of only 0.47 eV, so the permittivity is a rough one, from a coarse k-mesh that avoids the points of high symmetry. Of two sites it is on the one that is lowest at a charge of −1, by 0.94 eV in PBEsol. Its other charges were started only there, and on another site its levels may differ.", "Where Cu has a partly filled d or f shell, its levels are less sure, since r²SCAN misplaces such a shell.", "Only the nearest neighbours are listed, so longer bonds may be left out.", "The remaining notes are on the crystal's structure and ground state.", "Without spin–orbit coupling, the gap in r²SCAN+rVV10 of a compound of Pb, Bi or Po can be far wider than the real one, as it is in PbTe and Bi₂Te₃.", "With spin–orbit coupling a gap in r²SCAN+rVV10 is usually too narrow, so it needn't be nearer the real one than the gap without."], "values": {"host_band_gap_eV": 0.24, "stable_charges": [0, -1], "transition_levels": [{"charges": "0/-1", "above_valence_band_eV": 0.0, "below_conduction_band_eV": 0.24, "kind": "shallow acceptor"}], "formation_energy_with_fermi_level_at_valence_band_top_eV": {"0": 0.79, "-1": 0.79}, "formation_energy_with_fermi_level_in_mid_gap_eV": 0.67, "growth_for_these_energies": {"favours_the_defect": "most", "chemical_potentials_from_elements_at_0_K_eV": {"Cu": 0.0, "Mg": -0.52}, "in_equilibrium_with": ["elemental Bi", "elemental Cu"]}}, "structure": {"cell": {"a": 4.647, "c": 7.373}, "sites": [["Mg", "1a", 0, 0, 0], ["Mg", "2d", "1/3", "2/3", 0.3711], ["Bi", "2d", "1/3", "2/3", 0.7773]], "relaxed_in": "r²SCAN+rVV10", "starting_structure": "a calculated one from the Materials Project"}, "ground_state": {"method": "r²SCAN+rVV10", "program": "our DFT code", "energy_above_hull_meV_per_atom": 0, "magnetic_order": "none"}, "notes_on_the_results": {"notes": ["Aligned by the mean electrostatic potential, HSE06's valence-band top lies 0.14 eV below r²SCAN+rVV10's, and its conduction-band bottom 0.08 eV below r²SCAN+rVV10's, whose gap is 0.19 eV with the supercell's settings. Spin–orbit coupling is left out, and may narrow that gap by up to about 1 eV. Unless it is said below, a deep level stays put while those edges move, so its depth changes by that edge's shift.", "The level (0/−1) is shallow: no deeper state of its hole was found by a search that began in PBEsol, and a hydrogen-like model with a calculated band mass of 0.2 free-electron masses binds it by under 0.01 eV.", "At a charge of −1, it has 4 Bi at 2.78 to 2.87 Å and 3 Mg at 2.80 to 2.83 Å, where Mg had 4 Bi at 2.90 to 2.99 Å and 3 Mg at 3.29 Å, and lies 0.5 Å off the site.", "The remaining notes are on the crystal's structure and ground state.", "Spin–orbit coupling takes the ground state's density of states at the Fermi level from 0.00 to 0.03 per eV per atom."]}, "run_times": {"this_property": ["Our DFT code, r²SCAN single point, 2 runs (5 atoms): 4 s (75 k-points) and 11 s (320 k-points) on 4 vCPUs (Intel Xeon).", "Our DFT code, r²SCAN single point with band energies, 4 runs (5 atoms, 240 k-points): from 4 s (bands at 4 k-points) to 10 s (bands at 118 k-points) on 4 vCPUs, summing to 24 s.", "Our DFT code, HSE06 single point with band energies, 4 runs (5 atoms, 144 k-points): from 16 s (bands at 2 k-points) to 49 s (bands at 4 k-points) on 16 vCPUs, summing to 2.3 min.", "Our DFT code, r²SCAN single point with band energies (5 atoms, 196 k-points, bands at 4 k-points): 6 s on 4 vCPUs (Intel Xeon).", "Our DFT code, r²SCAN DFPT permittivity and Born charges with their ground state (5 atoms, 75 k-points): 2.3 min on 4 vCPUs (Intel Xeon).", "Our DFT code, r²SCAN DFPT Γ-point phonons with their ground state (5 atoms, 75 k-points): 4.1 min on 4 vCPUs (Intel Xeon).", "pydefect, finite-size charge corrections, 15 runs: 2 to 4 s each on 4 vCPUs (AMD EPYC), summing to 38 s.", "Its runs, timed or not, include those on the perfect crystal, and any on an element, but not those behind its hull of competing phases."]}}